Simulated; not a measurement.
{"formula": "Fr3IO5", "space_group": "Cmcm", "property": "electric field gradients and quadrupole couplings", "method": {"name": "r²SCAN", "program": "dft", "known_error": "In our tests on 74 crystals, 83 quadrupole couplings of various elements lay typically 10% from the measured ones, and within 25% four times in five, though small ones can be far off."}, "notes": ["The gradients are for atoms at rest. Vzz is the tensor's principal value of largest size. A coupling is the size of eQVzz/h, for the isotope's tabulated quadrupole moment Q (Stone, IAEA, INDC(NDS)-0833, 2021). A site's number counts its element's sites in the structure's order.", "Spin–orbit coupling is left out, which can move the gradients at and beside I. In our tests it moved some heavy elements' by next to nothing, and Bi's in Bi₂Se₃ by over half.", "We haven't compared a gradient at Fr1 and Fr2 with measurement, so the known error doesn't cover it.", "The remaining notes are on the crystal's structure and ground state.", "Nearly all the compounds of Fr from which the hull is built are copies of like elements' compounds, so a missing competing phase is likelier than usual.", "The gap in r²SCAN is typically 20 to 30% too narrow, by our tests."], "structure": {"cell": {"a": 9.879, "b": 8.988, "c": 9.507}, "sites": [["Fr", "4c", 0, 0.2046, 0.25], ["Fr", "8e", 0.2714, 0, 0], ["I", "4c", 0, 0.7437, 0.25], ["O", "4c", 0, 0.5398, 0.25], ["O", "8f", 0, 0.1676, 0.5756], ["O", "8g", 0.1887, 0.75, 0.25]], "relaxed_in": "r²SCAN", "starting_structure": "a guess, made by putting other elements into another crystal's structure, with its cell estimated from like compounds, by learned potentials and a fit to DFT's volumes"}, "values": {"sites": {"Fr1": {"Vzz_1e21_V_per_m2": 9.33, "asymmetry": 0.1}, "Fr2": {"Vzz_1e21_V_per_m2": -6.22, "asymmetry": 0.42}, "I": {"Vzz_1e21_V_per_m2": -4.56, "asymmetry": 0.48, "Vzz_axis": "along a (towards a neighbouring O)", "isotope": "127I", "quadrupole_coupling_size_MHz": 75.8, "highest_NQR_line_MHz": 21.8}, "O1": {"Vzz_1e21_V_per_m2": 15.7, "asymmetry": 0.44, "isotope": "17O", "quadrupole_coupling_size_MHz": 9.69, "highest_NQR_line_MHz": 2.81}, "O2": {"Vzz_1e21_V_per_m2": 15.8, "asymmetry": 0.58, "isotope": "17O", "quadrupole_coupling_size_MHz": 9.81, "highest_NQR_line_MHz": 2.78}, "O3": {"Vzz_1e21_V_per_m2": 16.0, "asymmetry": 0.12, "isotope": "17O", "quadrupole_coupling_size_MHz": 9.91, "highest_NQR_line_MHz": 2.96}}}, "ground_state": {"method": "r²SCAN", "program": "dft", "energy_above_hull_meV_per_atom": 0, "magnetic_order": "none"}, "notes_on_the_results": {"notes": ["By Löwdin's projections, I's p orbital along the axis of Vzz holds 0.83 electrons, and the two across it 0.88 each on average. These counts move charge from anions to cations, so they compare only between sites with like neighbours, and to about 0.03 electron. In our tests an imbalance of under 0.2 electron followed the gradient poorly."]}, "run_times": {"this_property": ["r²SCAN single point with electric field gradients (18 atoms, 108 k-points): 52 s on 4 vCPUs (Intel Xeon).", "r²SCAN single point (18 atoms, 108 k-points): 66 s on 4 vCPUs (Intel Xeon).", "Together these used 7.9 vCPU-minutes."]}}